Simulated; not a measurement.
{"formula": "Ba3SeS2", "space_group": "P-3m1", "property": "lattice thermal conductivity", "of": {"temperature_K": 600}, "method": {"name": "the phonons' Boltzmann equation with three-phonon, four-phonon and isotope scattering, and wave-like tunnelling between branches, on forces from r²SCAN+rVV10", "program": "The DFT code, phono3py 4.13 and FourPhonon 1.3, with our own scripts for the force constants", "known_error": "In our test of r²SCAN near 300 K on 7 crystals with such strongly damped phonons, it was typically a factor of 1.4 from the measured value, and mostly too low."}, "notes": ["Se and S are ordered here on sites with like surroundings, over which a real sample may mix them at random. The conductivity is the ordered model's. Scattering by disorder is left out, so the disordered alloy's may be several times lower, above all where it mixes unlike masses.", "The conductivity is a mean over directions, for the perfect lattice as it is at 0 K, whether or not that survives to this temperature.", "The force constants were fitted to the forces in 124 randomly displaced supercells, with Born charges found by perturbation theory with r²SCAN.", "The strongest bonds set the cubic forces' share, which says little of a loosely held atom.", "The carriers' medians are weighted by the heat that each mode carries, and that of the free path needn't be the product of the other two. These medians follow whichever modes still carry the heat, so more scattering can raise them.", "Branches are counted from the lowest at each wavevector.", "The phonons' mesh has 2,023 wavevectors, and a listed mode's share of the heat is that of all its equivalent wavevectors together. The modes nearest Γ also stand for the longer waves that the mesh misses, so their shares, and those of the lowest frequencies, depend on the mesh.", "Tunnelling between branches is in the conductivity, and is left out of the shares of the heat and of the medians.", "An element's sites are numbered in the order in which the structure lists them.", "Wavevectors q are in the reciprocal axes of the conventional cell.", "The remaining notes are on the crystal's structure and ground state.", "The gap in r²SCAN+rVV10 is typically 20 to 30% too narrow, by our tests."], "caution": "Some of these results are doubtful; see the notes after them.", "structure": {"cell": {"a": 4.569, "c": 11.198}, "sites": [["Ba", "1a", 0, 0, 0], ["Ba", "2d", "1/3", "2/3", 0.3261], ["Se", "1b", 0, 0, 0.5], ["S", "2d", "1/3", "2/3", 0.8369]], "relaxed_in": "r²SCAN+rVV10", "starting_structure": "a calculated one from the Open Quantum Materials Database"}, "values": {"conductivity_W_per_m_K": 2.3, "conductivity_by_axis_W_per_m_K": {"a": 2.2, "b": 2.2, "c": 2.5}, "isotopically_pure_conductivity_W_per_m_K": 2.3, "conductivity_in_100_nm_grains_W_per_m_K": 1.7, "conductivity_by_axis_within_one_100_nm_grain_W_per_m_K": {"a": 1.8, "b": 1.8, "c": 1.7}, "frequency_below_which_heat_is_carried_in_100_nm_grains_cm-1": {"50%": 56, "90%": 97}, "percent_of_heat_by_the_lowest_three_branches_in_100_nm_grains": 64, "lattice_thermal_diffusivity_mm2_per_s": 1.9, "isochoric_heat_capacity_MJ_per_m3_K": 1.22, "heat_carriers": {"median_free_path_nm": 18, "median_speed_km_per_s": 1.9, "median_lifetime_ps": 8.1, "percent_of_heat_capacity_that_carries_half_the_heat": 2.2}, "frequency_below_which_heat_is_carried_cm-1": {"50%": 45, "90%": 89}, "percent_of_heat_by_frequency_cm-1": {"0 to 20": 17, "20 to 40": 25, "40 to 60": 24, "60 to 80": 19, "80 to 100": 8, "100 to 120": 4, "over 120": 2}, "percent_of_heat_by_branch": {"1": 32, "2": 20, "3": 20, "4": 6, "5": 5, "6": 4, "7 to 18": 13}, "modes_that_carry_the_most_heat": [{"branch": 3, "at": "q = (0, 0, 1/7)", "equivalent_wavevectors": 2, "frequency_cm-1": 16, "speed_km_per_s": 3.8, "lifetime_ps": 170, "percent_of_heat": 3.9}, {"branch": 1, "at": "q = (1/17, 0, 1/7)", "equivalent_wavevectors": 6, "frequency_cm-1": 13, "speed_km_per_s": 2.0, "lifetime_ps": 190, "percent_of_heat": 3.2}, {"branch": 2, "at": "q = (1/17, 0, 1/7)", "equivalent_wavevectors": 6, "frequency_cm-1": 13, "speed_km_per_s": 1.9, "lifetime_ps": 160, "percent_of_heat": 2.7}, {"branch": 1, "at": "q = (1/17, 1/17, 0)", "equivalent_wavevectors": 6, "frequency_cm-1": 17, "speed_km_per_s": 2.0, "lifetime_ps": 150, "percent_of_heat": 2.2}, {"branch": 3, "at": "q = (1/17, 0, 0)", "equivalent_wavevectors": 6, "frequency_cm-1": 20, "speed_km_per_s": 4.3, "lifetime_ps": 17, "percent_of_heat": 1.7}, {"branch": 1, "at": "q = (2/17, 1/17, 1/7)", "equivalent_wavevectors": 12, "frequency_cm-1": 27, "speed_km_per_s": 1.8, "lifetime_ps": 68, "percent_of_heat": 1.5}, {"branch": 3, "at": "q = (0, 1/17, 1/7)", "equivalent_wavevectors": 6, "frequency_cm-1": 26, "speed_km_per_s": 4.0, "lifetime_ps": 21, "percent_of_heat": 1.5}, {"branch": 1, "at": "q = (0, 1/17, 1/7)", "equivalent_wavevectors": 6, "frequency_cm-1": 14, "speed_km_per_s": 2.6, "lifetime_ps": 42, "percent_of_heat": 1.2}], "heat_capacity_weighted_anharmonic_linewidth_percent_of_frequency": 4.6, "that_linewidth_without_four_phonon_scattering_percent": 2.9, "cubic_forces_at_classical_thermal_displacements_percent_of_harmonic": 28, "four_phonon_percent_of_heat_carrying_phonons_scattering": 14, "tunnelling_percent_of_conductivity": 7}, "ground_state": {"method": "r²SCAN+rVV10", "program": "dft", "energy_above_hull_meV_per_atom": 4, "magnetic_order": "none"}, "notes_on_the_results": {"notes": ["The conductivity would be 19% higher without four-phonon scattering, and 1% lower in the relaxation-time approximation.", "Our own correction for the longest sound waves, which phono3py's mesh samples poorly, gives 7% of the conductivity.", "The grains' walls are taken to scatter every phonon. The conductivity in grains includes 0.16 W/(m K) of tunnelling, which was calculated again with the walls' scattering added to the modes' widths. The values by axis within one grain include tunnelling.", "Tunnelling isn't calculated again for the mean values without four-phonon scattering and with one isotope of each element, but is held at 0.15 W/(m K).", "By the fitted force constants, the lowest optical mode at Γ is 65 cm⁻¹, moving the atoms mostly perpendicular to c, with 89% of its kinetic energy on Ba (66% on Ba1 and 23% on Ba2); and the lowest mode of the waves that double the cell, at A, is 37 cm⁻¹, moving the atoms mostly perpendicular to c, with 73% of its kinetic energy on Ba (73% on Ba2) and 23% on Se. Under 40 cm⁻¹ the fit can be off by tens of cm⁻¹, and can hide a weak instability. A mode can be low because its atoms are heavy, so these shares needn't show which atom is held most loosely.", "At 600 K its phonons are strongly damped. Heat then also shifts their frequencies, which is left out, and can change the value by a third or more.", "A separate calculation of its harmonic spectrum, by frozen waves, found no imaginary mode at its own wavevectors."]}, "run_times": {"this_property": ["Drawing of randomly displaced supercells: 1 s on 4 vCPUs (Intel Xeon).", "r²SCAN+rVV10 single point, 64 runs: from 5 s (30 atoms, 8 k-points) to 20 s (30 atoms, 20 k-points) on 16 vCPUs, summing to 9.5 min.", "r²SCAN+rVV10 single point, 64 runs: from 10 s (18 atoms, 2×2×2 k-mesh) to 20 s (24 atoms, 8 k-points) on 4 vCPUs (AMD EPYC), summing to 18 min.", "r²SCAN DFPT permittivity and Born charges with their ground state (6 atoms, 72 k-points, further k-points of its own for the field's response): 28 s on 4 vCPUs (AMD EPYC).", "phono3py and FourPhonon, phonon Boltzmann transport with three-phonon scattering and randomly sampled four-phonon processes, after a fit of force constants to given forces (6 atoms, 2,023 three-phonon q-points): 2.8 min on 16 vCPUs (AMD EPYC).", "Together these used 4.5 vCPU-hours."]}}